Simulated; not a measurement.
{"material": "amorphous SiO₂/largely crystalline HfO₂ with an oxide layer of 75% La and 25% Hg", "family": "dipole layers between amorphous silica and largely crystalline hafnia", "design": {"dopant": "La", "codopant": "Hg", "share": 25}, "added_cations_1e14_per_cm2": {"Hg": 1.81, "La": 5.44}, "method": "Learned potentials made this structure. NEP89 quenched the two films, and PET-MAD relaxed them, and then, with every mass set to 25 u, melted the middle of the stack at 5000 K, held it at 3200 K for 4.5 ps, cooled it to 1400 K in 9 ps and then to 100 K, and relaxed it. r²SCAN at 500 eV (PAW, Γ point, dipole correction) then relaxed it for up to 12 steps, towards 0.12 eV/Å. Atoms tagged 0 stayed where the potentials put them, and those tagged 2 moved as one body. The undoped stacks' and crystalline oxides' values were calculated beforehand in the DFT code, with the same PAW files. A threshold shift is the vacuum step of a blank, which is the same stack with a layer of HfO₂, less this stack's.", "check_against_measurements": "This method missed its check: for six elements, differences between mean shifts were 0.32 V off, where 0.25 was allowed and predicting no change gives 0.44. That supports a large change's direction, and not its size. The other quantities are unchecked. No measured shift was compared for Hg.", "limits": "There is no silicon channel, gate metal or fixed charge, and the layer was put at the interface by hand. The potentials have no explicit long-range electrostatics. PET-MAD's energies favour large dipoles more than r²SCAN's do, so it probably exaggerates differences between layers. The slab's free faces can set its gap. The melt's height is fixed by an assumed volume for each oxide, which the added thickness mostly repeats.", "note": "This is one small glass. Its step scatters from glass to glass by 0.6 to 1.2 V, depending on the layer, so only the mean of many is a prediction. A state's shares are as the DFT code divides it among the atoms, and another division would give other shares.", "zero_of_the_shifts": "The blank only adds HfO₂ to HfO₂, which should shift nothing, yet its vacuum step lies 0.26 ± 0.05 V from that of the stack with no layer, for an unknown cause. So the zero of these shifts is unsure by about that much, and those from the blank were mostly more negative than the measured ones.", "threshold_shift_of_all_cells_V": {"mean": -0.756, "standard_error": 0.068, "cells": 102, "mean_from_the_stack_with_no_layer": -0.483}, "r2SCAN": {"vacuum_step_hafnia_less_silica_eV": -0.84, "slab_gap_eV": 2.523, "highest_filled_state_shares": {"O": 0.92, "Si": 0.0, "Hf": 0.01, "Hg": 0.0, "La": 0.07}, "lowest_empty_state_shares": {"O": 0.53, "Si": 0.02, "Hf": 0.02, "Hg": 0.38, "La": 0.05}, "threshold_shift_V": -0.753, "largest_force_left_eV_per_angstrom": 0.082, "dopants": {"Hg": {"effective_coordination_number": 2.62, "oxygen_bond_angstrom": 2.123, "share_of_its_oxygens_on_Si": 0.5, "share_of_its_oxygens_on_Hf": 0.25}, "La": {"effective_coordination_number": 4.8, "oxygen_bond_angstrom": 2.375, "share_of_its_oxygens_on_Si": 0.24, "share_of_its_oxygens_on_Hf": 0.62}}, "Si_O_Si_bridges": 44, "oxygens_on_one_Si": 8, "O_O_bonds": 0}, "structure_from_the_learned_potentials": {"cell_angstrom": [10.5, 10.5, 30.0], "elements": "O O O Si O O Si O O Si Si Si O O Si Si O Si O Si O Si Si Si O O Si O Si O O O Si Si O O Si O O Si O O Si O O O O O O O O O O Si O Si Si O O Si O O O O O O O O Si O O O O O O O Hf Hf Hf Hf Hf Hf O Hf O Hf O O O O Hf O Hf O O O Hf O O Hf O O O O O O Hf Hf O O O O Hf Hf O O O O O O O O O O Hf O O O O O Hf Hf Hf Hf O Hf O Hf O O O O O Hf Hg O O O O O La La O O La O O O O La Hg La La", "tags": "1001000010000011101111011111001000101000010000101111001100011000011101012112222121111112122211222211221111112121212121112122212122112222121212211111111111111111111", "positions_angstrom": [[1.475, 10.162, 13.4], [1.394, 6.51, 7.733], [8.62, 4.161, 5.475], [0.583, 6.298, 11.22], [8.257, 10.079, 9.015], [5.277, 7.773, 5.947], [3.845, 8.242, 6.515], [9.301, 0.424, 6.913], [5.012, 8.327, 10.488], [4.896, 7.31, 9.226], [1.675, 0.043, 9.101], [8.517, 4.153, 8.603], [9.757, 8.275, 7.647], [2.667, 0.768, 8.064], [8.486, 10.058, 10.636], [6.989, 2.274, 11.322], [5.651, 2.186, 12.244], [6.628, 7.547, 6.801], [4.424, 5.9, 9.908], [2.528, 0.035, 12.252], [4.032, 2.156, 10.196], [8.08, 3.361, 17.063], [4.367, 3.67, 6.518], [4.599, 8.167, 12.045], [0.744, 7.236, 12.474], [10.046, 5.08, 11.659], [8.469, 4.937, 11.475], [6.823, 2.358, 17.221], [2.022, 5.938, 6.35], [6.277, 7.185, 8.368], [7.636, 0.816, 11.3], [3.202, 4.806, 6.384], [3.911, 0.792, 7.053], [8.727, 9.536, 7.564], [6.525, 2.663, 9.822], [3.847, 7.892, 8.119], [7.55, 7.808, 12.623], [3.892, 2.138, 6.095], [4.679, 3.568, 8.107], [0.535, 7.675, 8.453], [0.061, 2.708, 6.644], [7.895, 3.481, 11.997], [7.195, 4.681, 6.146], [7.486, 8.92, 6.733], [1.434, 8.998, 8.697], [0.747, 5.16, 5.633], [8.271, 8.045, 14.034], [3.81, 9.864, 6.272], [0.047, 7.05, 9.877], [9.971, 10.177, 11.168], [5.932, 7.957, 12.986], [3.116, 1.558, 12.561], [7.202, 4.192, 7.683], [10.064, 4.243, 6.295], [7.683, 6.151, 12.284], [3.508, 5.538, 11.216], [5.148, 2.332, 9.036], [7.341, 6.294, 6.084], [0.371, 0.977, 8.9], [4.12, 2.524, 11.768], [2.204, 0.012, 10.652], [2.702, 7.331, 5.761], [9.688, 4.899, 7.746], [8.979, 2.593, 8.72], [5.714, 4.137, 5.668], [1.964, 5.515, 10.817], [5.514, 3.408, 14.826], [8.15, 4.991, 9.914], [9.943, 1.676, 7.768], [3.766, 9.44, 12.541], [5.21, 1.019, 8.049], [7.838, 8.684, 11.315], [10.014, 0.88, 24.525], [1.92, 2.74, 16.03], [1.419, 2.181, 18.714], [1.265, 3.274, 22.509], [3.018, 4.691, 22.99], [1.265, 2.028, 24.097], [8.271, 7.273, 24.1], [1.478, 6.457, 20.478], [6.517, 4.692, 22.99], [8.378, 4.786, 20.27], [8.904, 8.701, 17.975], [8.487, 8.708, 19.935], [9.504, 2.828, 20.107], [4.632, 8.659, 20.362], [3.181, 10.003, 20.868], [8.276, 8.522, 22.517], [10.256, 5.052, 20.969], [1.267, 5.801, 22.71], [10.018, 9.937, 23.003], [1.268, 8.523, 22.517], [1.284, 3.39, 20.259], [7.895, 6.662, 19.712], [10.021, 8.569, 24.479], [3.016, 8.571, 24.473], [8.266, 2.026, 24.095], [3.015, 3.324, 24.465], [9.509, 2.664, 17.07], [8.192, 8.941, 16.034], [10.016, 3.322, 24.47], [4.766, 0.553, 22.706], [9.61, 10.152, 20.872], [8.057, 4.318, 15.758], [6.395, 1.885, 20.201], [2.833, 4.722, 20.921], [6.157, 0.785, 18.308], [6.391, 6.007, 18.097], [4.768, 5.805, 22.702], [4.375, 1.977, 18.471], [6.514, 3.322, 24.461], [3.024, 2.247, 20.642], [3.014, 9.939, 22.999], [8.375, 1.328, 20.622], [3.021, 6.128, 24.518], [6.524, 4.492, 20.917], [8.268, 0.549, 22.711], [1.306, 5.05, 18.968], [2.291, 5.458, 15.524], [0.033, 6.828, 16.474], [3.016, 0.883, 24.521], [7.966, 4.476, 18.303], [1.264, 0.551, 22.712], [4.764, 3.279, 22.506], [6.516, 9.94, 22.998], [7.993, 0.276, 18.999], [6.518, 6.129, 24.517], [5.457, 7.56, 18.796], [8.272, 3.274, 22.509], [8.269, 5.802, 22.706], [0.511, 8.383, 17.68], [4.819, 3.278, 20.237], [4.765, 2.029, 24.091], [4.769, 7.275, 24.096], [10.017, 6.127, 24.522], [10.018, 4.689, 22.994], [2.378, 8.309, 16.632], [1.268, 7.274, 24.101], [10.236, 9.389, 15.962], [6.519, 8.571, 24.47], [6.609, 9.404, 20.769], [4.767, 8.527, 22.514], [6.514, 0.882, 24.519], [2.851, 0.734, 19.277], [6.803, 1.787, 14.687], [8.254, 0.315, 14.799], [6.48, 9.958, 16.714], [1.425, 10.147, 18.279], [3.794, 6.754, 12.296], [5.068, 4.563, 18.702], [3.892, 3.785, 16.499], [1.421, 7.439, 14.631], [4.506, 9.96, 18.666], [7.189, 7.196, 16.465], [0.556, 4.649, 16.761], [5.112, 5.895, 16.434], [3.918, 4.136, 11.927], [3.12, 7.39, 20.147], [0.139, 7.706, 19.626], [4.595, 8.356, 16.781], [9.76, 10.467, 13.301], [6.544, 5.502, 14.648], [0.59, 1.089, 16.577]]}, "structure_after_r2SCAN": {"cell_angstrom": [10.5, 10.5, 30.0], "elements": "O O O Si O O Si O O Si Si Si O O Si Si O Si O Si O Si Si Si O O Si O Si O O O Si Si O O Si O O Si O O Si O O O O O O O O O O Si O Si Si O O Si O O O O O O O O Si O O O O O O O Hf Hf Hf Hf Hf Hf O Hf O Hf O O O O Hf O Hf O O O Hf O O Hf O O O O O O Hf Hf O O O O Hf Hf O O O O O O O O O O Hf O O O O O Hf Hf Hf Hf O Hf O Hf O O O O O Hf Hg O O O O O La La O O La O O O O La Hg La La", "tags": "1001000010000011101111011111001000101000010000101111001100011000011101012112222121111112122211222211221111112121212121112122212122112222121212211111111111111111111", "positions_angstrom": [[1.551, 10.157, 13.36], [1.394, 6.51, 7.733], [8.62, 4.161, 5.475], [0.571, 6.297, 11.201], [8.257, 10.079, 9.015], [5.277, 7.773, 5.947], [3.845, 8.242, 6.515], [9.301, 0.424, 6.913], [5.028, 8.352, 10.458], [4.896, 7.31, 9.226], [1.675, 0.043, 9.101], [8.517, 4.153, 8.603], [9.757, 8.275, 7.647], [2.667, 0.768, 8.064], [8.514, 10.086, 10.622], [7.004, 2.292, 11.311], [5.662, 2.2, 12.216], [6.628, 7.547, 6.801], [4.431, 5.91, 9.914], [2.592, 0.065, 12.222], [4.031, 2.189, 10.19], [8.357, 3.438, 16.992], [4.367, 3.67, 6.518], [4.641, 8.198, 12.018], [0.676, 7.264, 12.431], [10.068, 5.048, 11.624], [8.487, 4.955, 11.442], [7.088, 2.449, 17.124], [2.022, 5.938, 6.35], [6.277, 7.185, 8.368], [7.703, 0.858, 11.3], [3.202, 4.806, 6.384], [3.911, 0.792, 7.053], [8.727, 9.536, 7.564], [6.535, 2.651, 9.804], [3.847, 7.892, 8.119], [7.587, 7.852, 12.567], [3.892, 2.138, 6.095], [4.679, 3.568, 8.107], [0.535, 7.675, 8.453], [0.061, 2.708, 6.644], [7.901, 3.514, 11.964], [7.195, 4.681, 6.146], [7.486, 8.92, 6.733], [1.434, 8.998, 8.697], [0.747, 5.16, 5.633], [8.314, 8.119, 13.961], [3.81, 9.864, 6.272], [0.03, 7.028, 9.852], [10.017, 10.151, 11.117], [5.969, 7.962, 12.945], [3.132, 1.593, 12.547], [7.202, 4.192, 7.683], [10.064, 4.243, 6.295], [7.739, 6.202, 12.226], [3.511, 5.57, 11.22], [5.148, 2.332, 9.036], [7.341, 6.294, 6.084], [0.371, 0.977, 8.9], [4.138, 2.562, 11.76], [2.248, 0.023, 10.631], [2.702, 7.331, 5.761], [9.688, 4.899, 7.746], [8.979, 2.593, 8.72], [5.714, 4.137, 5.668], [1.971, 5.548, 10.813], [5.794, 3.546, 14.739], [8.144, 5.018, 9.889], [9.943, 1.676, 7.768], [3.851, 9.497, 12.513], [5.21, 1.019, 8.049], [7.831, 8.724, 11.261], [10.266, 0.998, 24.383], [2.184, 2.813, 15.914], [1.651, 2.252, 18.592], [1.517, 3.392, 22.368], [3.27, 4.809, 22.849], [1.517, 2.146, 23.955], [8.523, 7.391, 23.958], [1.732, 6.543, 20.335], [6.769, 4.81, 22.848], [8.635, 4.901, 20.165], [9.164, 8.829, 17.867], [8.734, 8.826, 19.82], [9.773, 2.928, 19.997], [4.867, 8.772, 20.239], [3.421, 10.12, 20.738], [8.528, 8.64, 22.376], [10.513, 5.169, 20.831], [1.519, 5.919, 22.568], [10.27, 10.055, 22.861], [1.521, 8.641, 22.375], [1.517, 3.487, 20.106], [8.162, 6.773, 19.593], [10.273, 8.687, 24.338], [3.268, 8.689, 24.331], [8.518, 2.144, 23.953], [3.267, 3.442, 24.324], [9.777, 2.726, 17.028], [8.405, 9.038, 15.966], [10.268, 3.44, 24.329], [5.018, 0.671, 22.565], [9.864, 10.262, 20.742], [8.412, 4.384, 15.675], [6.64, 1.995, 20.088], [3.079, 4.838, 20.78], [6.396, 0.876, 18.206], [6.632, 6.107, 18.046], [5.02, 5.923, 22.56], [4.626, 2.076, 18.348], [6.766, 3.44, 24.319], [3.266, 2.359, 20.508], [3.267, 10.057, 22.858], [8.622, 1.441, 20.49], [3.273, 6.246, 24.377], [6.762, 4.627, 20.774], [8.521, 0.667, 22.569], [1.552, 5.125, 18.804], [2.514, 5.561, 15.365], [0.259, 6.923, 16.339], [3.268, 1.001, 24.38], [8.21, 4.56, 18.214], [1.516, 0.669, 22.57], [5.016, 3.397, 22.365], [6.768, 10.058, 22.857], [8.243, 0.39, 18.872], [6.77, 6.247, 24.376], [5.712, 7.66, 18.723], [8.524, 3.392, 22.367], [8.521, 5.92, 22.565], [0.749, 8.475, 17.545], [5.06, 3.385, 20.106], [5.017, 2.147, 23.949], [5.022, 7.393, 23.955], [10.269, 6.245, 24.381], [10.27, 4.807, 22.853], [2.607, 8.44, 16.445], [1.52, 7.392, 23.96], [10.449, 9.457, 15.808], [6.771, 8.689, 24.329], [6.858, 9.526, 20.629], [5.02, 8.645, 22.373], [6.766, 1.0, 24.378], [3.091, 0.84, 19.146], [7.047, 1.918, 14.626], [8.473, 0.443, 14.782], [6.7, 10.04, 16.622], [1.694, 10.226, 18.114], [3.774, 6.824, 12.268], [5.288, 4.667, 18.584], [4.123, 3.922, 16.377], [1.622, 7.55, 14.496], [4.739, 10.058, 18.544], [7.446, 7.277, 16.426], [0.779, 4.738, 16.58], [5.353, 6.023, 16.359], [3.923, 4.17, 11.924], [3.362, 7.502, 20.008], [0.403, 7.798, 19.482], [4.809, 8.43, 16.689], [9.84, 10.504, 13.219], [6.883, 5.64, 14.655], [0.832, 1.157, 16.436]]}, "run_times": ["melt and quench of 2 cells with the learned potential PET-MAD, 64 runs (163 atoms): 2,840 to 6,545 s each on 4 vCPUs (AMD EPYC, Intel Xeon).", "r²SCAN relaxation, 112 runs (163 atoms): 130 to 1,193 s each on 16 vCPUs (AMD EPYC, Intel Xeon).", "HSE06 single point, 4 runs (163 atoms): 837 to 1,008 s each on 16 vCPUs (Intel Xeon)."]}